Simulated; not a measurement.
{"formula": "SrIr2", "space_group": "P6_3/mmc", "property": "electric field gradients and quadrupole couplings", "method": {"name": "r²SCAN", "program": "dft", "known_error": "These runs use's own PAW data, which differ from the ground state's."}, "notes": ["The gradients are for atoms at rest. Vzz is the tensor's principal value of largest size. A coupling is the size of eQVzz/h, for the isotope's tabulated quadrupole moment Q (Stone, IAEA, INDC(NDS)-0833, 2021). A site's number counts its element's sites in the structure's order.", "Spin–orbit coupling is left out, which can move the gradients at and beside Ir. In our tests it moved some heavy elements' by next to nothing, and Bi's in Bi₂Se₃ by over half."], "caution": "Some of these results are doubtful; see the notes after them.", "values": {"sites": {"Sr": {"Vzz_1e21_V_per_m2": 0.34, "asymmetry": 0.0, "isotope": "87Sr", "quadrupole_coupling_size_MHz": 2.52, "highest_NQR_line_MHz": 0.42}, "Ir1": {"Vzz_1e21_V_per_m2": -14.0, "asymmetry": 0.0, "Vzz_axis": "along c", "isotope": "191Ir", "quadrupole_coupling_size_MHz": 276, "highest_NQR_line_MHz": 138}, "Ir2": {"Vzz_1e21_V_per_m2": -15.1, "asymmetry": 0.54, "Vzz_axis": "at right angles to c", "isotope": "191Ir", "quadrupole_coupling_size_MHz": 297, "highest_NQR_line_MHz": 156}}}, "structure": {"cell": {"a": 5.422, "c": 8.931}, "sites": [["Sr", "4f", "1/3", "2/3", 0.0683], ["Ir", "2a", 0, 0, 0], ["Ir", "6h", 0.8311, 0.6622, 0.25]], "relaxed_in": "r²SCAN", "starting_structure": "a calculated one from the Alexandria database"}, "ground_state": {"method": "r²SCAN", "program": "dft", "energy_above_hull_meV_per_atom": 56, "magnetic_order": "none"}, "notes_on_the_results": {"notes": ["At Ir2, a coarser mesh of k-points changes the gradient by 6%.", "By Löwdin's projections in the DFT code, Ir1's d orbitals hold 7.93 electrons, and dxy + dx²−y² − (dxz + dyz)/2 − dz² is +0.34, with z along the axis of Vzz; Ir2's d orbitals hold 7.97 electrons, and dxy + dx²−y² − (dxz + dyz)/2 − dz² is +0.31, with z along the axis of Vzz. These counts move charge from anions to cations, so they compare only between sites with like neighbours, and to about 0.03 electron. A positive imbalance makes Vzz more positive, but uneven p orbitals, which aren't counted, often outweigh it.", "The gradient at Ir1 and Ir2 is less sure than the known error says.", "At Sr, a coarser mesh of k-points may change the gradient by up to a quarter, or by 0.04 × 10²¹ V/m² where it is small.", "The remaining notes are on the crystal's structure and ground state.", "The crystal lies 56 meV per atom above another structure of this formula, one from our own calculations in space group P4_132."]}, "run_times": {"this_property": ["r²SCAN single point with electric field gradients (12 atoms, 1,008 k-points): 89 s on 4 vCPUs (Intel Xeon).", "r²SCAN single point with electric field gradients on a coarser k-mesh as a check (12 atoms, 486 k-points): 42 s on 4 vCPUs (Intel Xeon).", "r²SCAN single point (12 atoms, 486 k-points): 40 s on 4 vCPUs (Intel Xeon).", "Together these used 11 vCPU-minutes."]}}